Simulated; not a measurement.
{"formula": "Sr4MnSn3O12", "space_group": "Im-3m", "property": "infrared spectrum", "method": {"name": "r²SCAN+U (U = 1.7 eV on Mn), from the harmonic vibrations at Γ and the Born charges, with those charges from Berry phases, and with the electronic permittivity in HSE06", "program": "dft", "known_error": "In our tests of r²SCAN on 200 measured infrared and Raman lines of 41 crystals, half of the frequencies were within 1.6% and nine in ten within 7%, soft ones worst, but no intensity was compared with a measurement; none of those tests was on a magnet."}, "notes": ["In our tests HSE06's electronic permittivity was 5% below the measured one in MnO, and 7 to 25% below PBEsol+U's in four oxides.", "Only a few kinds of bond are examined in naming a mode's motion, so it may also stretch others.", "The magnetic order has less symmetry than the atoms, and the modes are averaged over its domains, so any splitting that it causes is left out.", "The lines are at their harmonic, transverse frequencies, and a negative one is imaginary. Stability away from Γ wasn't calculated. Intensities are areas, averaged over directions and for a mole of the formula as it's written. A relative one has the largest as 100, and is null where symmetry forbids the line. Only the main shares of the kinetic energy are given.", "The values leave out spin–orbit coupling.", "The remaining notes are on the crystal's structure and ground state.", "In our tests on oxides, the gap in r²SCAN with a U missed measured ones by 0.5 eV on average, and was about as often too wide as too narrow.", "r²SCAN+U can choose the wrong magnetic order, or give one to a crystal that really has none."], "caution": "Some of these results are doubtful; see the notes after them.", "structure": {"cell": {"a": 7.995}, "sites": [["Sr", "8c", 0.25, 0.25, 0.25], ["Mn", "2a", 0, 0, 0], ["Sn", "6b", 0, 0.5, 0.5], ["O", "12d", 0.25, 0, 0.5], ["O", "12e", 0.2412, 0, 0]], "relaxed_in": "r²SCAN+U (U = 1.7 eV on Mn)", "starting_structure": "a calculated one from the Alexandria database"}, "values": {"infrared_active_lines": 8, "strongest_line_cm-1": null, "as_calculated_for_the_unstable_structure": {"strongest_line_cm-1": 241, "its_intensity_km_per_mol": 5552, "total_intensity_km_per_mol": 18565, "highest_polar_longitudinal_frequency_cm-1": 827, "lines": [{"frequency_cm-1": -128, "symmetry": "T1g", "relative_intensity": null, "raman_active": false, "kinetic_energy": "O 100%"}, {"frequency_cm-1": 65, "symmetry": "A2u", "relative_intensity": null, "raman_active": false, "kinetic_energy": "Sr 100%"}, {"frequency_cm-1": 78, "symmetry": "T1u", "relative_intensity": 7, "raman_active": false, "kinetic_energy": "Sr 83%"}, {"frequency_cm-1": 103, "symmetry": "Eu", "relative_intensity": null, "raman_active": false, "kinetic_energy": "Sr 100%"}, {"frequency_cm-1": 109, "symmetry": "T2u", "relative_intensity": null, "raman_active": false, "kinetic_energy": "Sr 90%"}, {"frequency_cm-1": 116, "symmetry": "T1u", "relative_intensity": 52, "raman_active": false, "kinetic_energy": "Sr 63%, O 26%"}, {"frequency_cm-1": 176, "symmetry": "T1u", "relative_intensity": 0, "raman_active": false, "kinetic_energy": "Sn 78%"}, {"frequency_cm-1": 208, "symmetry": "T2u", "relative_intensity": null, "raman_active": false, "kinetic_energy": "O 96%"}, {"frequency_cm-1": 214, "symmetry": "T1u", "relative_intensity": 19, "raman_active": false, "kinetic_energy": "O 72%, Mn 24%"}, {"frequency_cm-1": 233, "symmetry": "T1g", "relative_intensity": null, "raman_active": false, "kinetic_energy": "O 100%"}, {"frequency_cm-1": 241, "symmetry": "T1u", "relative_intensity": 100, "raman_active": false, "kinetic_energy": "O 51%, Sn 44%"}, {"frequency_cm-1": 241, "symmetry": "T2u", "relative_intensity": null, "raman_active": false, "kinetic_energy": "O 69%, Sn 31%"}, {"frequency_cm-1": 271, "symmetry": "T2g", "relative_intensity": null, "raman_active": true, "kinetic_energy": "O 100%"}, {"frequency_cm-1": 347, "symmetry": "T2u", "relative_intensity": null, "raman_active": false, "kinetic_energy": "Sn 61%, O 29%"}, {"frequency_cm-1": 399, "symmetry": "T1u", "relative_intensity": 7, "raman_active": false, "kinetic_energy": "Mn 55%, O 31%"}, {"frequency_cm-1": 400, "symmetry": "T2g", "relative_intensity": null, "raman_active": true, "kinetic_energy": "O 100%"}, {"frequency_cm-1": 545, "symmetry": "Eg", "relative_intensity": null, "raman_active": true, "kinetic_energy": "O 100%", "motion": "stretches Sn–O and Mn–O"}, {"frequency_cm-1": 563, "symmetry": "T1u", "relative_intensity": 85, "raman_active": false, "kinetic_energy": "O 96%", "motion": "stretches Mn–O and Sn–O"}, {"frequency_cm-1": 623, "symmetry": "A2g", "relative_intensity": null, "raman_active": false, "kinetic_energy": "O 100%", "motion": "stretches Sn–O"}, {"frequency_cm-1": 728, "symmetry": "A1g", "relative_intensity": null, "raman_active": true, "kinetic_energy": "O 100%", "motion": "stretches Sn–O and Mn–O"}, {"frequency_cm-1": 765, "symmetry": "T1u", "relative_intensity": 65, "raman_active": false, "kinetic_energy": "O 93%", "motion": "stretches Sn–O"}, {"frequency_cm-1": 835, "symmetry": "Eg", "relative_intensity": null, "raman_active": true, "kinetic_energy": "O 100%", "motion": "stretches Sn–O"}]}}, "ground_state": {"method": "r²SCAN+U", "program": "dft", "energy_above_hull_meV_per_atom": 48, "magnetic_order": "antiferromagnetic", "kind_of_order_is_decided_in_this_method": false}, "notes_on_the_results": {"notes": ["By symmetry, the optical modes are A1g + 2Eg + 2T2g, seen in Raman spectra alone; 8T1u, seen in infrared spectra alone; and A2g + A2u + Eu + 2T1g + 4T2u, seen in neither.", "The second strongest line, at 563 cm⁻¹, is 85% as strong as the strongest, so a small error could make them change places. No line or strength counts as a value, since the structure is unstable.", "The Born charges, as means over directions and each element's atoms, are 2.55 for Sr, 4.55 for Mn, 4.69 for Sn and −2.40 for O. A line's dipole needn't follow from the mean Born charges, since their principal values run from −4.29 to −1.51 for O. A flat surface's strongest phonon polariton, at which the permittivity is −1, lies at 811 cm⁻¹, and most of its motion is that of lines of higher frequency than the one at 241 cm⁻¹.", "An imaginary frequency means that in r²SCAN+U the crystal would distort along that vibration. Moving the atoms along the vibration at 128i cm⁻¹ would lower the space group to I4/m, R-3 or C2/m, or further, depending on how its components are combined.", "The remaining notes are on the crystal's structure and ground state.", "The magnetic order is undecided, since the lowest states are too close to rank with confidence.", "The gap depends on the order: in r²SCAN+U and on the same k-points, another state, with a net moment of 3.0 μB per formula unit, has a gap that is 0.13 eV narrower."]}, "run_times": {"this_property": ["r²SCAN+U finite-difference Γ-point phonons with their ground state (40 atoms, 32 k-points, spin-polarised): 15 min on 16 vCPUs (Intel Xeon).", "r²SCAN+U single point with Berry-phase polarisation, 24 runs (40 atoms, 75 k-points, spin-polarised): 28 s to 3.0 min each on 16 vCPUs, summing to 36 min.", "HSE06 single point (40 atoms, 16 k-points, spin-polarised): 88 s on 16 vCPUs (Intel Xeon).", "HSE06 DFPT permittivity and Born charges with their ground state (40 atoms, 16 k-points, further k-points of its own for the field's response, spin-polarised): 12 min on 32 vCPUs (Intel Xeon).", "Together these used 20 vCPU-hours."]}}